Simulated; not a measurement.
{"formula": "Sr4Pd", "space_group": "I4/mmm", "property": "one free layer's structure and bands, and the energy to peel it off the crystal", "method": {"name": "r²SCAN+rVV10", "program": "dft", "known_error": "In our tests its exfoliation energies lay within the wide scatter of measurements for three crystals and 35% under the one measurement for a fourth, and of gapless layers only graphene has been compared, whose work function it put 0.3 eV too low."}, "notes": ["Those differ slightly, which adds to the error of any difference between the runs, and can by itself fail a check.", "Energies are for each Å² that the layer has in the crystal.", "The layer's values leave out spin–orbit coupling.", "The layer was relaxed with about 14 Å of vacuum between its images, keeping its symmetry, and wasn't tested for distortions or unstable vibrations. Its cell is converged to about 0.3% by its stress, with any steps made between relaxations in fixed cells.", "The space group and the ground state are the bulk crystal's, as are the sizes of the errors in the later notes, though their warnings about the method hold for the layer too."], "caution": "Some of these results are doubtful; see the notes after them.", "structure": {"free_layer": {"layer_group_in_its_standard_setting": "p4/mmm", "cell": {"a": 5.903, "b": 5.903, "gamma": 90.0}, "columns": ["element", "x", "y", "height_Å"], "atoms": [["Sr", 0.5, 0.5, -2.977], ["Sr", 0.0, 0.5, 0.0], ["Sr", 0.5, 0.0, 0.0], ["Sr", 0.5, 0.5, 2.977], ["Pd", 0.5, 0.5, 0.0]], "relaxed_in": "r²SCAN+rVV10"}, "bulk_crystal": {"cell": {"a": 6.069, "c": 12.283}, "sites": [["Sr", "4c", 0, 0.5, 0], ["Sr", "4e", 0, 0, 0.243], ["Pd", "2a", 0, 0, 0]], "relaxed_in": "r²SCAN+rVV10", "starting_structure": "a calculated one from the Open Quantum Materials Database"}}, "values": {"exfoliation_energy_meV_per_Å2": 64.5, "exfoliation_energy_meV_per_atom": 475, "layer_band_gap_eV": 0.0, "layer_work_function_eV": 2.55, "layer_magnetic_order": "none", "layer_thickness_between_outermost_nuclei_Å": 5.95, "layer_strain_when_freed_percent": -2.7, "layer_spacing_in_the_crystal_Å": 6.14, "shortest_contact_between_layers_Å": 4.3}, "ground_state": {"method": "r²SCAN+rVV10", "program": "dft", "energy_above_hull_meV_per_atom": 7, "magnetic_order": "none"}, "notes_on_the_results": {"notes": ["The layer's bands touch or nearly do, so in this method any gap is under 0.05 eV.", "The shortest contact between the crystal's layers is Sr–Sr, which may be partly a chemical bond, unlike those in the van der Waals crystals of our tests."]}, "run_times": {"this_property": ["r²SCAN+rVV10 single point (5 atoms, 891 k-points): 36 s on 4 vCPUs (AMD EPYC).", "r²SCAN+rVV10 single point (5 atoms, 891 k-points): 20 s on 16 vCPUs (AMD EPYC).", "r²SCAN+rVV10 single point, 4 runs (5 atoms, cell with vacuum): from 27 s (81 k-points) to 2.0 min (81 k-points, spin-polarised) on 4 vCPUs (AMD EPYC), summing to 4.9 min.", "r²SCAN+rVV10 relaxation in a fixed cell, 4 runs (5 atoms, 81 k-points, cell with vacuum): from 20 s (3 steps) to 34 s (4 steps) on 16 vCPUs (AMD EPYC), summing to 1.8 min.", "r²SCAN+rVV10 single point with band energies (5 atoms, 100 k-points, bands at 45 k-points, cell with vacuum): 15 s on 16 vCPUs (AMD EPYC).", "Together these used 60 vCPU-minutes."]}}